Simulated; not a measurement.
{"formula": "PbTiWO6", "space_group": "P-31c", "property": "band gap", "method": {"name": "HSE06, without phonons or spin–orbit coupling, but for the values that name the coupling", "program": "dft", "known_error": "In our tests on 25 oxides of early transition metals to which it gave 2 to 4 eV, HSE06 missed the measured gap, mostly an edge of absorption, by 0.4 eV on average, and was usually too wide."}, "notes": ["The change that spin–orbit coupling makes to the gap is from HSE06 made self-consistent with it."], "values": {"band_gap_eV": 2.84, "gap_type": "indirect", "valence_top_at": "Γ", "conduction_bottom_at": "M", "least_direct_gap_eV": 3.27, "least_direct_gap_at": "Γ", "band_gap_with_spin_orbit_eV": 2.66, "least_direct_gap_with_spin_orbit_eV": 2.99}, "structure": {"cell": {"a": 5.179, "c": 10.664}, "sites": [["Pb", "2b", 0, 0, 0], ["Ti", "2c", "1/3", "2/3", 0.25], ["W", "2d", "2/3", "1/3", 0.25], ["O", "12i", 0.0055, 0.3887, 0.6486]], "relaxed_in": "r²SCAN", "starting_structure": "a calculated one from the Alexandria database"}, "ground_state": {"method": "r²SCAN", "program": "dft", "energy_above_hull_meV_per_atom": 32, "band_gap_eV": 2.04, "band_gap_with_spin_orbit_eV": 1.9, "magnetic_order": "none"}, "run_times": {"this_property": ["HSE06 single point with band energies (18 atoms, 48 k-points, bands at 2 k-points): 30 s on 16 vCPUs (Intel Xeon).", "HSE06 single point (18 atoms, 32 k-points): 14 s on 16 vCPUs (Intel Xeon).", "HSE06+SOC single point (18 atoms, 32 k-points): 2.1 min on 16 vCPUs (Intel Xeon).", "Together these used 46 vCPU-minutes."]}}